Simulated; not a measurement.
{"formula": "Ca3CuNi2(PO4)4", "space_group": "C2/c", "property": "refractive index and optical absorption", "method": {"name": "r²SCAN+U by independent particles, moved to HSE06's gap, without excitons, local fields, phonons or spin–orbit coupling", "program": "dft", "known_error": "We have no test on magnets, and in our tests on 54 other crystals with direct gaps over 1.2 eV, it missed the refractive index measured below the gap by 3% on average."}, "notes": ["The onsets share the error of HSE06's gap. In our tests on 44 magnetic insulators of 3d metals, HSE06 missed the measured gap, mostly an edge of absorption, by 0.7 eV on average, and was usually too wide.", "The remaining notes are on the crystal's structure and ground state.", "r²SCAN+U can choose the wrong magnetic order, or give one to a crystal that really has none."], "caution": "Some of these results are doubtful; see the notes after them.", "values": {"refractive_index_at_long_wavelengths": 1.67, "electronic_permittivity": 2.78, "refractive_index_at_589_nm": 1.69, "refractive_index_at_589_nm_by_polarisation": {"nearly perpendicular to the bc plane": 1.66, "along b": 1.7, "at 6° from c": 1.7}, "birefringence_at_long_wavelengths": 0.043, "birefringence_at_589_nm": 0.049, "abbe_number": 51, "onset_of_direct_absorption_at_1_per_μm_eV": 4.14, "onset_above_band_gap_eV": 0.12, "onset_of_direct_absorption_at_10_per_μm_eV": 5.07, "direct_absorption_at_589_nm_per_μm": 0, "efficiency_of_an_ideal_solar_cell_0.5_μm_thick_by_direct_absorption_percent": 0.0}, "structure": {"cell": {"a": 17.874, "b": 4.796, "c": 16.806, "beta": 117.88}, "sites": [["Ca", "4e", 0, 0.2053, 0.25], ["Ca", "8f", 0.1549, 0.1957, 0.1383], ["Cu", "4c", 0.25, 0.25, 0], ["Ni", "8f", 0.0969, 0.2083, 0.4672], ["P", "8f", 0.0216, 0.3018, 0.6104], ["P", "8f", 0.2175, 0.2461, 0.3736], ["O", "8f", 0.0167, 0.3753, 0.1202], ["O", "8f", 0.0495, 0.1557, 0.6994], ["O", "8f", 0.066, 0.2018, 0.9631], ["O", "8f", 0.0917, 0.2567, 0.5817], ["O", "8f", 0.1308, 0.279, 0.3701], ["O", "8f", 0.2171, 0.0662, 0.5478], ["O", "8f", 0.2179, 0.3364, 0.2875], ["O", "8f", 0.2508, 0.0554, 0.8996]], "relaxed_in": "r²SCAN+U (U = 2.4 eV on Ni)", "starting_structure": "a calculated one from the Open Quantum Materials Database"}, "ground_state": {"method": "r²SCAN+U", "program": "dft", "energy_above_hull_meV_per_atom": 0, "magnetic_order": "antiferromagnetic"}, "notes_on_the_results": {"notes": ["Every transition is moved up by 2.03 eV, which makes the least direct gap 4.03 eV, as in HSE06. That is also its band gap.", "The transition across r²SCAN+U's least direct gap is forbidden or nearly so: its Kane energy 2|p|²/m is under 0.01 eV. No transition at that point up to 3.0 eV higher has a mean Kane energy of 1 eV.", "Some polarisation reaches 1 per μm at 4.13 eV, and each has done so by 4.66 eV. But they don't all reach it at once until 6.02 eV.", "Up to 11 eV, the mean ε₂, smoothed by 0.1 eV, has peaks of 0.70 at 5.1 eV and 0.62 at 6.4 eV.", "The shift exceeds the gap that it corrects, so the strength of the absorption near the edge is uncertain. Where that absorption is strong, the index is uncertain too, even at long wavelengths. In a magnet one shift for all transitions is crude, and those within an ion's own shell, which colour many such crystals, are missing.", "The remaining notes are on the crystal's structure and ground state.", "The crystal has moments on Cu, which has no U, and in our tests on such compounds the gap in r²SCAN+U was typically a third of HSE06's."]}, "run_times": {"this_property": ["HSE06 single point with band energies (104 atoms, 4 k-points, bands at 3 k-points, spin-polarised): 4.2 min on 32 vCPUs (AMD EPYC).", "r²SCAN+U single point with independent-particle optics (104 atoms, 60 k-points, 785 bands, k·p interpolation between the k-points, spin-polarised): 11 min on 32 vCPUs (AMD EPYC).", "r²SCAN+U single point with independent-particle optics (104 atoms, 60 k-points, 1 k-point for the optics, 241 empty bands, spin-polarised): 14 min on 32 vCPUs (AMD EPYC).", "Together these used 15 vCPU-hours."]}}